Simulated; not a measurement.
{"formula": "Mg10Si3O14F4", "space_group": "Pnnm", "property": "shifts of the vibrations at Γ with pressure", "method": {"name": "harmonic modes at Γ, from force constants by perturbation theory in r²SCAN, in cells with 2% less and more volume, with the shape and atoms relaxed", "program": "The DFT code, with our own scripts for the modes and their slopes", "known_error": "In our tests on 14 insulators without moments, half of 62 measured slopes, all under 10 cm⁻¹ per GPa, were met within 0.4, and nine in ten within 1.1."}, "notes": ["A Grüneisen parameter is −d ln ν/d ln V, and a slope is that times the frequency over the bulk modulus, both at zero pressure and 0 K.", "In our tests, two codes' Grüneisen parameters differed by up to 0.15 for lines above 170 cm⁻¹, and mostly by up to 0.4 for those from 90 to 150, and none under 90 was compared. For a line near 90 cm⁻¹ that pressure softens fast, they were −5.9 and −4.4.", "Polar modes are taken at their transverse frequencies.", "The remaining notes are on the crystal's structure and ground state.", "The measured crystal that matches it was made under high pressure, and may be only metastable at normal pressure.", "The gap in r²SCAN is typically 20 to 30% too narrow, by our tests."], "values": {"highest_mode_slope_cm-1_per_GPa": 5.2, "highest_mode_gruneisen_parameter": 0.82, "least_gruneisen_parameter_of_modes_from_50_cm-1": -0.1, "modes": [{"frequency_cm-1": 109, "symmetry": "B2u", "allowed_in": "infrared", "gruneisen_parameter": 0.7, "slope_cm-1_per_GPa": 0.5, "kinetic_energy_and_motion": "O 43%, Mg 36%, Si 19%"}, {"frequency_cm-1": 117, "symmetry": "Au", "allowed_in": "neither Raman nor infrared", "gruneisen_parameter": 1.4, "slope_cm-1_per_GPa": 1.1, "kinetic_energy_and_motion": "O 44%, Mg 38%, Si 17%"}, {"frequency_cm-1": 125, "symmetry": "B2g", "allowed_in": "Raman", "gruneisen_parameter": 1.0, "slope_cm-1_per_GPa": 0.8, "kinetic_energy_and_motion": "Mg 44%, F 34%, O 18%"}, {"frequency_cm-1": 127, "symmetry": "Ag", "allowed_in": "Raman", "gruneisen_parameter": 1.6, "slope_cm-1_per_GPa": 1.4, "kinetic_energy_and_motion": "Mg 45%, F 30%, O 19%"}, {"frequency_cm-1": 162, "symmetry": "B3g", "allowed_in": "Raman", "gruneisen_parameter": -0.1, "slope_cm-1_per_GPa": -0.1, "kinetic_energy_and_motion": "Mg 63%, O 25%"}, {"frequency_cm-1": 169, "symmetry": "B3u", "allowed_in": "infrared", "gruneisen_parameter": 1.2, "slope_cm-1_per_GPa": 1.4, "kinetic_energy_and_motion": "F 44%, Mg 27%, O 19%"}, {"frequency_cm-1": 177, "symmetry": "B2u", "allowed_in": "infrared", "gruneisen_parameter": 1.18, "slope_cm-1_per_GPa": 1.4, "kinetic_energy_and_motion": "Mg 39%, O 27%, F 22%"}, {"frequency_cm-1": 187, "symmetry": "B3g", "allowed_in": "Raman", "gruneisen_parameter": 0.18, "slope_cm-1_per_GPa": 0.2, "kinetic_energy_and_motion": "F 48%, Mg 37%"}, {"frequency_cm-1": 189, "symmetry": "B3u", "allowed_in": "infrared", "gruneisen_parameter": 1.56, "slope_cm-1_per_GPa": 1.9, "kinetic_energy_and_motion": "Mg 57%, O 24%"}, {"frequency_cm-1": 190, "symmetry": "B3g", "allowed_in": "Raman", "gruneisen_parameter": 0.86, "slope_cm-1_per_GPa": 1.1, "kinetic_energy_and_motion": "F 56%, Mg 38%"}, {"frequency_cm-1": 191, "symmetry": "Au", "allowed_in": "neither Raman nor infrared", "gruneisen_parameter": 0.47, "slope_cm-1_per_GPa": 0.6, "kinetic_energy_and_motion": "F 84%"}, {"frequency_cm-1": 195, "symmetry": "B2g", "allowed_in": "Raman", "gruneisen_parameter": 1.38, "slope_cm-1_per_GPa": 1.8, "kinetic_energy_and_motion": "Mg 58%, F 24%, O 16%"}, {"frequency_cm-1": 196, "symmetry": "B3u", "allowed_in": "infrared", "gruneisen_parameter": 1.2, "slope_cm-1_per_GPa": 1.5, "kinetic_energy_and_motion": "O 47%, Mg 34%"}, {"frequency_cm-1": 197, "symmetry": "B1u", "allowed_in": "infrared", "gruneisen_parameter": 1.09, "slope_cm-1_per_GPa": 1.4, "kinetic_energy_and_motion": "Mg 44%, F 36%"}, {"frequency_cm-1": 198, "symmetry": "B1g", "allowed_in": "Raman", "gruneisen_parameter": 0.91, "slope_cm-1_per_GPa": 1.2, "kinetic_energy_and_motion": "Mg 47%, F 31%, O 22%"}, {"frequency_cm-1": 198, "symmetry": "B1u", "allowed_in": "infrared", "gruneisen_parameter": 0.69, "slope_cm-1_per_GPa": 0.9, "kinetic_energy_and_motion": "F 61%, Mg 26%"}, {"frequency_cm-1": 199, "symmetry": "B2u", "allowed_in": "infrared", "gruneisen_parameter": 0.86, "slope_cm-1_per_GPa": 1.1, "kinetic_energy_and_motion": "Mg 40%, F 23%, O 21%"}, {"frequency_cm-1": 202, "symmetry": "Ag", "allowed_in": "Raman", "gruneisen_parameter": 0.65, "slope_cm-1_per_GPa": 0.8, "kinetic_energy_and_motion": "F 67%, Mg 19%"}, {"frequency_cm-1": 211, "symmetry": "B1g", "allowed_in": "Raman", "gruneisen_parameter": 1.05, "slope_cm-1_per_GPa": 1.4, "kinetic_energy_and_motion": "F 46%, Mg 30%, O 17%"}, {"frequency_cm-1": 221, "symmetry": "Ag", "allowed_in": "Raman", "gruneisen_parameter": 0.45, "slope_cm-1_per_GPa": 0.7, "kinetic_energy_and_motion": "O 55%, Mg 19%, Si 19%"}, {"frequency_cm-1": 222, "symmetry": "Au", "allowed_in": "neither Raman nor infrared", "gruneisen_parameter": 0.67, "slope_cm-1_per_GPa": 1.0, "kinetic_energy_and_motion": "Mg 53%, F 37%"}, {"frequency_cm-1": 223, "symmetry": "B2g", "allowed_in": "Raman", "gruneisen_parameter": 0.32, "slope_cm-1_per_GPa": 0.5, "kinetic_energy_and_motion": "F 55%, Mg 35%"}, {"frequency_cm-1": 224, "symmetry": "B3g", "allowed_in": "Raman", "gruneisen_parameter": 1.46, "slope_cm-1_per_GPa": 2.1, "kinetic_energy_and_motion": "Mg 57%, O 27%"}, {"frequency_cm-1": 225, "symmetry": "B1g", "allowed_in": "Raman", "gruneisen_parameter": 0.92, "slope_cm-1_per_GPa": 1.4, "kinetic_energy_and_motion": "O 55%, Si 19%, Mg 17%"}, {"frequency_cm-1": 236, "symmetry": "B3u", "allowed_in": "infrared", "gruneisen_parameter": 1.42, "slope_cm-1_per_GPa": 2.2, "kinetic_energy_and_motion": "Si 34%, Mg 32%, O 26%"}, {"frequency_cm-1": 237, "symmetry": "B2g", "allowed_in": "Raman", "gruneisen_parameter": 1.16, "slope_cm-1_per_GPa": 1.8, "kinetic_energy_and_motion": "Mg 59%, O 33%"}, {"frequency_cm-1": 240, "symmetry": "Au", "allowed_in": "neither Raman nor infrared", "gruneisen_parameter": 0.61, "slope_cm-1_per_GPa": 1.0, "kinetic_energy_and_motion": "Mg 50%, F 43%"}, {"frequency_cm-1": 244, "symmetry": "B3u", "allowed_in": "infrared", "gruneisen_parameter": 0.68, "slope_cm-1_per_GPa": 1.1, "kinetic_energy_and_motion": "F 48%, Mg 22%, O 21%"}, {"frequency_cm-1": 245, "symmetry": "B2g", "allowed_in": "Raman", "gruneisen_parameter": 1.15, "slope_cm-1_per_GPa": 1.8, "kinetic_energy_and_motion": "Mg 69%, O 23%"}, {"frequency_cm-1": 247, "symmetry": "B2u", "allowed_in": "infrared", "gruneisen_parameter": 0.78, "slope_cm-1_per_GPa": 1.2, "kinetic_energy_and_motion": "F 59%, Mg 24%"}, {"frequency_cm-1": 252, "symmetry": "Au", "allowed_in": "neither Raman nor infrared", "gruneisen_parameter": 0.76, "slope_cm-1_per_GPa": 1.2, "kinetic_energy_and_motion": "Mg 67%, O 28%"}, {"frequency_cm-1": 256, "symmetry": "B1g", "allowed_in": "Raman", "gruneisen_parameter": 1.11, "slope_cm-1_per_GPa": 1.9, "kinetic_energy_and_motion": "Mg 59%, F 22%"}, {"frequency_cm-1": 257, "symmetry": "B3u", "allowed_in": "infrared", "gruneisen_parameter": 2.44, "slope_cm-1_per_GPa": 4.1, "kinetic_energy_and_motion": "Mg 38%, O 34%, Si 19%"}, {"frequency_cm-1": 257, "symmetry": "Ag", "allowed_in": "Raman", "gruneisen_parameter": 0.9, "slope_cm-1_per_GPa": 1.5, "kinetic_energy_and_motion": "Mg 48%, F 29%"}, {"frequency_cm-1": 258, "symmetry": "B2u", "allowed_in": "infrared", "gruneisen_parameter": 2.15, "slope_cm-1_per_GPa": 3.6, "kinetic_energy_and_motion": "Mg 45%, O 41%"}, {"frequency_cm-1": 258, "symmetry": "B3g", "allowed_in": "Raman", "gruneisen_parameter": 0.8, "slope_cm-1_per_GPa": 1.4, "kinetic_energy_and_motion": "Mg 56%, F 25%, O 17%"}, {"frequency_cm-1": 261, "symmetry": "B1u", "allowed_in": "infrared", "gruneisen_parameter": 0.98, "slope_cm-1_per_GPa": 1.7, "kinetic_energy_and_motion": "Mg 70%, O 27%"}, {"frequency_cm-1": 263, "symmetry": "B2g", "allowed_in": "Raman", "gruneisen_parameter": 1.03, "slope_cm-1_per_GPa": 1.8, "kinetic_energy_and_motion": "Mg 51%, O 21%, Si 19%"}, {"frequency_cm-1": 267, "symmetry": "B1g", "allowed_in": "Raman", "gruneisen_parameter": 1.04, "slope_cm-1_per_GPa": 1.8, "kinetic_energy_and_motion": "F 37%, Mg 37%, O 15%"}, {"frequency_cm-1": 276, "symmetry": "B2u", "allowed_in": "infrared", "gruneisen_parameter": 1.83, "slope_cm-1_per_GPa": 3.3, "kinetic_energy_and_motion": "Mg 63%, Si 17%, O 16%"}, {"frequency_cm-1": 279, "symmetry": "B3g", "allowed_in": "Raman", "gruneisen_parameter": 1.44, "slope_cm-1_per_GPa": 2.6, "kinetic_energy_and_motion": "Mg 46%, O 30%, Si 17%"}, {"frequency_cm-1": 281, "symmetry": "B1u", "allowed_in": "infrared", "gruneisen_parameter": 0.42, "slope_cm-1_per_GPa": 0.8, "kinetic_energy_and_motion": "Mg 46%, F 35%"}, {"frequency_cm-1": 285, "symmetry": "Au", "allowed_in": "neither Raman nor infrared", "gruneisen_parameter": 1.31, "slope_cm-1_per_GPa": 2.4, "kinetic_energy_and_motion": "Mg 65%, O 31%"}, {"frequency_cm-1": 286, "symmetry": "Ag", "allowed_in": "Raman", "gruneisen_parameter": 1.36, "slope_cm-1_per_GPa": 2.5, "kinetic_energy_and_motion": "Mg 53%, F 19%, O 19%"}, {"frequency_cm-1": 286, "symmetry": "B3u", "allowed_in": "infrared", "gruneisen_parameter": 1.19, "slope_cm-1_per_GPa": 2.2, "kinetic_energy_and_motion": "Mg 55%, O 20%, F 17%"}, {"frequency_cm-1": 289, "symmetry": "B3g", "allowed_in": "Raman", "gruneisen_parameter": 1.33, "slope_cm-1_per_GPa": 2.5, "kinetic_energy_and_motion": "Mg 58%, O 21%, F 18%"}, {"frequency_cm-1": 292, "symmetry": "B2u", "allowed_in": "infrared", "gruneisen_parameter": 1.02, "slope_cm-1_per_GPa": 1.9, "kinetic_energy_and_motion": "Mg 57%, F 19%"}, {"frequency_cm-1": 293, "symmetry": "B1g", "allowed_in": "Raman", "gruneisen_parameter": 1.18, "slope_cm-1_per_GPa": 2.3, "kinetic_energy_and_motion": "O 44%, Mg 36%, Si 17%"}, {"frequency_cm-1": 300, "symmetry": "B3u", "allowed_in": "infrared", "gruneisen_parameter": 1.8, "slope_cm-1_per_GPa": 3.5, "kinetic_energy_and_motion": "Mg 70%, Si 15%"}, {"frequency_cm-1": 306, "symmetry": "B1u", "allowed_in": "infrared", "gruneisen_parameter": 0.77, "slope_cm-1_per_GPa": 1.5, "kinetic_energy_and_motion": "Mg 55%, F 16%, O 15%"}, {"frequency_cm-1": 312, "symmetry": "Ag", "allowed_in": "Raman", "gruneisen_parameter": 1.33, "slope_cm-1_per_GPa": 2.7, "kinetic_energy_and_motion": "O 52%, Mg 42%"}, {"frequency_cm-1": 314, "symmetry": "B2g", "allowed_in": "Raman", "gruneisen_parameter": 1.06, "slope_cm-1_per_GPa": 2.2, "kinetic_energy_and_motion": "Mg 57%, F 36%"}, {"frequency_cm-1": 316, "symmetry": "Au", "allowed_in": "neither Raman nor infrared", "gruneisen_parameter": 0.93, "slope_cm-1_per_GPa": 1.9, "kinetic_energy_and_motion": "O 41%, Si 33%, Mg 23%"}, {"frequency_cm-1": 316, "symmetry": "B2u", "allowed_in": "infrared", "gruneisen_parameter": 1.63, "slope_cm-1_per_GPa": 3.4, "kinetic_energy_and_motion": "O 40%, Mg 39%; stretches Mg–O"}, {"frequency_cm-1": 335, "symmetry": "Ag", "allowed_in": "Raman", "gruneisen_parameter": 1.51, "slope_cm-1_per_GPa": 3.3, "kinetic_energy_and_motion": "Mg 40%, O 40%, Si 15%"}, {"frequency_cm-1": 337, "symmetry": "B2u", "allowed_in": "infrared", "gruneisen_parameter": 2.63, "slope_cm-1_per_GPa": 5.8, "kinetic_energy_and_motion": "O 46%, Mg 33%, Si 16%"}, {"frequency_cm-1": 338, "symmetry": "B1u", "allowed_in": "infrared", "gruneisen_parameter": 1.88, "slope_cm-1_per_GPa": 4.2, "kinetic_energy_and_motion": "O 43%, Mg 39%; stretches Mg–O"}, {"frequency_cm-1": 339, "symmetry": "B1g", "allowed_in": "Raman", "gruneisen_parameter": 1.48, "slope_cm-1_per_GPa": 3.3, "kinetic_energy_and_motion": "O 55%, Mg 31%"}, {"frequency_cm-1": 346, "symmetry": "B3u", "allowed_in": "infrared", "gruneisen_parameter": 1.18, "slope_cm-1_per_GPa": 2.7, "kinetic_energy_and_motion": "Mg 53%, O 23%, Si 20%"}, {"frequency_cm-1": 348, "symmetry": "Au", "allowed_in": "neither Raman nor infrared", "gruneisen_parameter": 1.88, "slope_cm-1_per_GPa": 4.3, "kinetic_energy_and_motion": "Mg 54%, O 32%; stretches Mg–O"}, {"frequency_cm-1": 350, "symmetry": "B2g", "allowed_in": "Raman", "gruneisen_parameter": 1.63, "slope_cm-1_per_GPa": 3.7, "kinetic_energy_and_motion": "O 58%, Mg 37%; stretches Mg–O"}, {"frequency_cm-1": 352, "symmetry": "B3u", "allowed_in": "infrared", "gruneisen_parameter": 1.55, "slope_cm-1_per_GPa": 3.6, "kinetic_energy_and_motion": "O 60%, Mg 36%"}, {"frequency_cm-1": 353, "symmetry": "B3g", "allowed_in": "Raman", "gruneisen_parameter": 1.73, "slope_cm-1_per_GPa": 4.0, "kinetic_energy_and_motion": "Mg 55%, O 41%"}, {"frequency_cm-1": 355, "symmetry": "Ag", "allowed_in": "Raman", "gruneisen_parameter": 2.02, "slope_cm-1_per_GPa": 4.7, "kinetic_energy_and_motion": "O 65%, Mg 26%; stretches Mg–O"}, {"frequency_cm-1": 356, "symmetry": "B2g", "allowed_in": "Raman", "gruneisen_parameter": 1.78, "slope_cm-1_per_GPa": 4.1, "kinetic_energy_and_motion": "O 64%, Mg 35%; stretches Mg–O"}, {"frequency_cm-1": 357, "symmetry": "B3g", "allowed_in": "Raman", "gruneisen_parameter": 1.87, "slope_cm-1_per_GPa": 4.4, "kinetic_energy_and_motion": "O 65%, Mg 34%; stretches Mg–O"}, {"frequency_cm-1": 360, "symmetry": "B3g", "allowed_in": "Raman", "gruneisen_parameter": 1.27, "slope_cm-1_per_GPa": 3.0, "kinetic_energy_and_motion": "O 49%, Mg 44%"}, {"frequency_cm-1": 362, "symmetry": "B1g", "allowed_in": "Raman", "gruneisen_parameter": 1.66, "slope_cm-1_per_GPa": 3.9, "kinetic_energy_and_motion": "Mg 45%, O 43%; stretches Mg–O"}, {"frequency_cm-1": 366, "symmetry": "B1u", "allowed_in": "infrared", "gruneisen_parameter": 1.5, "slope_cm-1_per_GPa": 3.6, "kinetic_energy_and_motion": "O 49%, Mg 47%"}, {"frequency_cm-1": 368, "symmetry": "B2u", "allowed_in": "infrared", "gruneisen_parameter": 1.3, "slope_cm-1_per_GPa": 3.1, "kinetic_energy_and_motion": "Mg 52%, O 30%"}, {"frequency_cm-1": 368, "symmetry": "B1g", "allowed_in": "Raman", "gruneisen_parameter": 1.58, "slope_cm-1_per_GPa": 3.8, "kinetic_energy_and_motion": "O 65%, Mg 25%; turns SiO₆ groups"}, {"frequency_cm-1": 370, "symmetry": "Ag", "allowed_in": "Raman", "gruneisen_parameter": 1.65, "slope_cm-1_per_GPa": 4.0, "kinetic_energy_and_motion": "O 51%, Mg 35%"}, {"frequency_cm-1": 373, "symmetry": "B1u", "allowed_in": "infrared", "gruneisen_parameter": 1.37, "slope_cm-1_per_GPa": 3.4, "kinetic_energy_and_motion": "O 59%, Mg 28%"}, {"frequency_cm-1": 377, "symmetry": "B3u", "allowed_in": "infrared", "gruneisen_parameter": 2.07, "slope_cm-1_per_GPa": 5.1, "kinetic_energy_and_motion": "O 50%, Mg 39%; stretches Mg–O"}, {"frequency_cm-1": 378, "symmetry": "B2u", "allowed_in": "infrared", "gruneisen_parameter": 1.88, "slope_cm-1_per_GPa": 4.6, "kinetic_energy_and_motion": "Mg 42%, O 40%; stretches Mg–O"}, {"frequency_cm-1": 380, "symmetry": "Ag", "allowed_in": "Raman", "gruneisen_parameter": 1.6, "slope_cm-1_per_GPa": 4.0, "kinetic_energy_and_motion": "Mg 49%, O 47%; stretches Mg–O"}, {"frequency_cm-1": 384, "symmetry": "B2g", "allowed_in": "Raman", "gruneisen_parameter": 1.73, "slope_cm-1_per_GPa": 4.3, "kinetic_energy_and_motion": "O 72%, Mg 26%; stretches Mg–O"}, {"frequency_cm-1": 385, "symmetry": "B3g", "allowed_in": "Raman", "gruneisen_parameter": 1.88, "slope_cm-1_per_GPa": 4.7, "kinetic_energy_and_motion": "Mg 71%, O 26%; stretches Mg–O"}, {"frequency_cm-1": 386, "symmetry": "B1u", "allowed_in": "infrared", "gruneisen_parameter": 2.06, "slope_cm-1_per_GPa": 5.2, "kinetic_energy_and_motion": "Mg 58%, O 37%; stretches Mg–O"}, {"frequency_cm-1": 388, "symmetry": "B1g", "allowed_in": "Raman", "gruneisen_parameter": 2.12, "slope_cm-1_per_GPa": 5.4, "kinetic_energy_and_motion": "O 62%, Mg 34%; stretches Mg–O"}, {"frequency_cm-1": 391, "symmetry": "Au", "allowed_in": "neither Raman nor infrared", "gruneisen_parameter": 1.69, "slope_cm-1_per_GPa": 4.3, "kinetic_energy_and_motion": "Mg 62%, O 28%; stretches Mg–O"}, {"frequency_cm-1": 398, "symmetry": "B2g", "allowed_in": "Raman", "gruneisen_parameter": 1.87, "slope_cm-1_per_GPa": 4.9, "kinetic_energy_and_motion": "Mg 62%, O 32%; stretches Mg–O"}, {"frequency_cm-1": 400, "symmetry": "B2u", "allowed_in": "infrared", "gruneisen_parameter": 1.91, "slope_cm-1_per_GPa": 5.0, "kinetic_energy_and_motion": "Mg 52%, O 27%, Si 17%; stretches Mg–O"}, {"frequency_cm-1": 400, "symmetry": "B3g", "allowed_in": "Raman", "gruneisen_parameter": 1.95, "slope_cm-1_per_GPa": 5.1, "kinetic_energy_and_motion": "O 78%, Mg 17%; stretches Mg–O"}, {"frequency_cm-1": 401, "symmetry": "Au", "allowed_in": "neither Raman nor infrared", "gruneisen_parameter": 1.52, "slope_cm-1_per_GPa": 4.0, "kinetic_energy_and_motion": "O 77%, Mg 20%; turns SiO₄ groups"}, {"frequency_cm-1": 402, "symmetry": "B2g", "allowed_in": "Raman", "gruneisen_parameter": 1.39, "slope_cm-1_per_GPa": 3.6, "kinetic_energy_and_motion": "O 58%, Mg 41%"}, {"frequency_cm-1": 405, "symmetry": "B3u", "allowed_in": "infrared", "gruneisen_parameter": 1.54, "slope_cm-1_per_GPa": 4.1, "kinetic_energy_and_motion": "Mg 66%, O 17%; stretches Mg–O"}, {"frequency_cm-1": 406, "symmetry": "B2g", "allowed_in": "Raman", "gruneisen_parameter": 1.83, "slope_cm-1_per_GPa": 4.8, "kinetic_energy_and_motion": "O 63%, Mg 29%; stretches Mg–O"}, {"frequency_cm-1": 409, "symmetry": "Au", "allowed_in": "neither Raman nor infrared", "gruneisen_parameter": 2.06, "slope_cm-1_per_GPa": 5.5, "kinetic_energy_and_motion": "O 57%, Mg 41%; stretches Mg–O"}, {"frequency_cm-1": 416, "symmetry": "B1u", "allowed_in": "infrared", "gruneisen_parameter": 1.79, "slope_cm-1_per_GPa": 4.9, "kinetic_energy_and_motion": "Mg 50%, O 47%; stretches Mg–O"}, {"frequency_cm-1": 416, "symmetry": "B3u", "allowed_in": "infrared", "gruneisen_parameter": 1.51, "slope_cm-1_per_GPa": 4.1, "kinetic_energy_and_motion": "Mg 62%, O 27%; stretches Mg–O"}, {"frequency_cm-1": 418, "symmetry": "B1g", "allowed_in": "Raman", "gruneisen_parameter": 1.51, "slope_cm-1_per_GPa": 4.1, "kinetic_energy_and_motion": "Mg 57%, O 38%; stretches Mg–O"}, {"frequency_cm-1": 420, "symmetry": "Ag", "allowed_in": "Raman", "gruneisen_parameter": 1.46, "slope_cm-1_per_GPa": 4.0, "kinetic_energy_and_motion": "Mg 70%, F 16%"}, {"frequency_cm-1": 423, "symmetry": "B2u", "allowed_in": "infrared", "gruneisen_parameter": 1.94, "slope_cm-1_per_GPa": 5.4, "kinetic_energy_and_motion": "Mg 50%, O 37%; stretches Mg–O"}, {"frequency_cm-1": 426, "symmetry": "B3g", "allowed_in": "Raman", "gruneisen_parameter": 1.58, "slope_cm-1_per_GPa": 4.4, "kinetic_energy_and_motion": "Mg 64%, O 33%; stretches Mg–O"}, {"frequency_cm-1": 427, "symmetry": "B2g", "allowed_in": "Raman", "gruneisen_parameter": 1.73, "slope_cm-1_per_GPa": 4.8, "kinetic_energy_and_motion": "Mg 78%, O 19%; stretches Mg–O"}, {"frequency_cm-1": 431, "symmetry": "B2u", "allowed_in": "infrared", "gruneisen_parameter": 1.44, "slope_cm-1_per_GPa": 4.0, "kinetic_energy_and_motion": "Mg 48%, O 37%; stretches Mg–O"}, {"frequency_cm-1": 432, "symmetry": "Ag", "allowed_in": "Raman", "gruneisen_parameter": 1.38, "slope_cm-1_per_GPa": 3.9, "kinetic_energy_and_motion": "O 56%, Mg 36%"}, {"frequency_cm-1": 432, "symmetry": "B3u", "allowed_in": "infrared", "gruneisen_parameter": 1.28, "slope_cm-1_per_GPa": 3.6, "kinetic_energy_and_motion": "O 58%, Mg 24%; stretches Mg–O"}, {"frequency_cm-1": 433, "symmetry": "B3g", "allowed_in": "Raman", "gruneisen_parameter": 1.67, "slope_cm-1_per_GPa": 4.7, "kinetic_energy_and_motion": "O 55%, Mg 42%; stretches Mg–O"}, {"frequency_cm-1": 438, "symmetry": "B2u", "allowed_in": "infrared", "gruneisen_parameter": 1.39, "slope_cm-1_per_GPa": 4.0, "kinetic_energy_and_motion": "O 58%, Mg 37%; stretches Mg–O"}, {"frequency_cm-1": 440, "symmetry": "B1u", "allowed_in": "infrared", "gruneisen_parameter": 1.42, "slope_cm-1_per_GPa": 4.1, "kinetic_energy_and_motion": "F 42%, Mg 40%; stretches Mg–F"}, {"frequency_cm-1": 440, "symmetry": "Au", "allowed_in": "neither Raman nor infrared", "gruneisen_parameter": 1.38, "slope_cm-1_per_GPa": 4.0, "kinetic_energy_and_motion": "Mg 40%, F 37%, O 17%; stretches Mg–F"}, {"frequency_cm-1": 441, "symmetry": "Ag", "allowed_in": "Raman", "gruneisen_parameter": 1.32, "slope_cm-1_per_GPa": 3.8, "kinetic_energy_and_motion": "Mg 50%, O 27%, F 22%"}, {"frequency_cm-1": 446, "symmetry": "B3g", "allowed_in": "Raman", "gruneisen_parameter": 1.56, "slope_cm-1_per_GPa": 4.6, "kinetic_energy_and_motion": "Mg 37%, F 32%, O 31%; stretches Mg–F and Mg–O"}, {"frequency_cm-1": 446, "symmetry": "B3u", "allowed_in": "infrared", "gruneisen_parameter": 1.73, "slope_cm-1_per_GPa": 5.0, "kinetic_energy_and_motion": "Mg 49%, F 35%; stretches Mg–F and Mg–O"}, {"frequency_cm-1": 446, "symmetry": "B2g", "allowed_in": "Raman", "gruneisen_parameter": 1.6, "slope_cm-1_per_GPa": 4.7, "kinetic_energy_and_motion": "Mg 38%, O 34%, F 28%; stretches Mg–F and Mg–O"}, {"frequency_cm-1": 454, "symmetry": "B1g", "allowed_in": "Raman", "gruneisen_parameter": 1.35, "slope_cm-1_per_GPa": 4.0, "kinetic_energy_and_motion": "Mg 49%, F 37%; stretches Mg–F and Mg–O"}, {"frequency_cm-1": 456, "symmetry": "B2u", "allowed_in": "infrared", "gruneisen_parameter": 1.47, "slope_cm-1_per_GPa": 4.4, "kinetic_energy_and_motion": "Mg 39%, F 34%, O 20%; stretches Mg–F and Mg–O"}, {"frequency_cm-1": 458, "symmetry": "Au", "allowed_in": "neither Raman nor infrared", "gruneisen_parameter": 1.49, "slope_cm-1_per_GPa": 4.5, "kinetic_energy_and_motion": "O 81%; bends SiO₆ groups"}, {"frequency_cm-1": 461, "symmetry": "Ag", "allowed_in": "Raman", "gruneisen_parameter": 1.3, "slope_cm-1_per_GPa": 3.9, "kinetic_energy_and_motion": "Mg 48%, O 40%"}, {"frequency_cm-1": 462, "symmetry": "B1u", "allowed_in": "infrared", "gruneisen_parameter": 1.51, "slope_cm-1_per_GPa": 4.6, "kinetic_energy_and_motion": "O 77%; bends SiO₆ groups"}, {"frequency_cm-1": 466, "symmetry": "B3u", "allowed_in": "infrared", "gruneisen_parameter": 1.51, "slope_cm-1_per_GPa": 4.6, "kinetic_energy_and_motion": "O 46%, Mg 39%; stretches Mg–O"}, {"frequency_cm-1": 467, "symmetry": "B1g", "allowed_in": "Raman", "gruneisen_parameter": 1.36, "slope_cm-1_per_GPa": 4.2, "kinetic_energy_and_motion": "Mg 44%, O 41%; stretches Mg–O"}, {"frequency_cm-1": 467, "symmetry": "B3g", "allowed_in": "Raman", "gruneisen_parameter": 1.34, "slope_cm-1_per_GPa": 4.1, "kinetic_energy_and_motion": "O 70%, Mg 18%; bends SiO₄ groups"}, {"frequency_cm-1": 468, "symmetry": "B1g", "allowed_in": "Raman", "gruneisen_parameter": 1.48, "slope_cm-1_per_GPa": 4.5, "kinetic_energy_and_motion": "Mg 59%, O 28%; stretches Mg–O"}, {"frequency_cm-1": 478, "symmetry": "B2g", "allowed_in": "Raman", "gruneisen_parameter": 1.42, "slope_cm-1_per_GPa": 4.4, "kinetic_energy_and_motion": "O 50%, Mg 28%, F 18%; stretches Mg–O"}, {"frequency_cm-1": 479, "symmetry": "Ag", "allowed_in": "Raman", "gruneisen_parameter": 1.2, "slope_cm-1_per_GPa": 3.8, "kinetic_energy_and_motion": "Mg 50%, O 43%"}, {"frequency_cm-1": 481, "symmetry": "Au", "allowed_in": "neither Raman nor infrared", "gruneisen_parameter": 1.75, "slope_cm-1_per_GPa": 5.5, "kinetic_energy_and_motion": "O 68%, F 19%; bends SiO₆ groups"}, {"frequency_cm-1": 483, "symmetry": "B3u", "allowed_in": "infrared", "gruneisen_parameter": 1.09, "slope_cm-1_per_GPa": 3.4, "kinetic_energy_and_motion": "O 75%, Mg 19%; bends SiO₄ groups"}, {"frequency_cm-1": 488, "symmetry": "B2u", "allowed_in": "infrared", "gruneisen_parameter": 1.01, "slope_cm-1_per_GPa": 3.2, "kinetic_energy_and_motion": "O 63%, Mg 28%; bends SiO₄ groups"}, {"frequency_cm-1": 489, "symmetry": "B1u", "allowed_in": "infrared", "gruneisen_parameter": 1.74, "slope_cm-1_per_GPa": 5.6, "kinetic_energy_and_motion": "O 85%; bends SiO₆ groups"}, {"frequency_cm-1": 496, "symmetry": "B1g", "allowed_in": "Raman", "gruneisen_parameter": 0.82, "slope_cm-1_per_GPa": 2.6, "kinetic_energy_and_motion": "Mg 54%, O 40%"}, {"frequency_cm-1": 496, "symmetry": "B2u", "allowed_in": "infrared", "gruneisen_parameter": 1.42, "slope_cm-1_per_GPa": 4.6, "kinetic_energy_and_motion": "Mg 52%, O 29%, F 17%; stretches Mg–O and Mg–F"}, {"frequency_cm-1": 500, "symmetry": "B2g", "allowed_in": "Raman", "gruneisen_parameter": 1.73, "slope_cm-1_per_GPa": 5.7, "kinetic_energy_and_motion": "F 55%, Mg 25%, O 20%; stretches Mg–F"}, {"frequency_cm-1": 502, "symmetry": "Au", "allowed_in": "neither Raman nor infrared", "gruneisen_parameter": 1.72, "slope_cm-1_per_GPa": 5.6, "kinetic_energy_and_motion": "O 44%, F 39%, Mg 16%; stretches Mg–F and Mg–O"}, {"frequency_cm-1": 504, "symmetry": "B3g", "allowed_in": "Raman", "gruneisen_parameter": 1.82, "slope_cm-1_per_GPa": 6.0, "kinetic_energy_and_motion": "F 58%, Mg 24%, O 17%; stretches Mg–F"}, {"frequency_cm-1": 504, "symmetry": "B1u", "allowed_in": "infrared", "gruneisen_parameter": 1.74, "slope_cm-1_per_GPa": 5.7, "kinetic_energy_and_motion": "F 47%, O 31%, Mg 20%; stretches Mg–F"}, {"frequency_cm-1": 508, "symmetry": "B3u", "allowed_in": "infrared", "gruneisen_parameter": 1.77, "slope_cm-1_per_GPa": 5.9, "kinetic_energy_and_motion": "F 53%, Mg 23%, O 16%; stretches Mg–F"}, {"frequency_cm-1": 509, "symmetry": "B3g", "allowed_in": "Raman", "gruneisen_parameter": 0.69, "slope_cm-1_per_GPa": 2.3, "kinetic_energy_and_motion": "O 74%, Mg 18%; stretches Si–O antisymmetrically"}, {"frequency_cm-1": 512, "symmetry": "B3u", "allowed_in": "infrared", "gruneisen_parameter": 1.3, "slope_cm-1_per_GPa": 4.3, "kinetic_energy_and_motion": "Mg 50%, O 30%"}, {"frequency_cm-1": 514, "symmetry": "Ag", "allowed_in": "Raman", "gruneisen_parameter": 1.83, "slope_cm-1_per_GPa": 6.1, "kinetic_energy_and_motion": "F 59%, Mg 32%; stretches Mg–F"}, {"frequency_cm-1": 521, "symmetry": "B2g", "allowed_in": "Raman", "gruneisen_parameter": 0.83, "slope_cm-1_per_GPa": 2.8, "kinetic_energy_and_motion": "O 81%"}, {"frequency_cm-1": 522, "symmetry": "B1u", "allowed_in": "infrared", "gruneisen_parameter": 1.15, "slope_cm-1_per_GPa": 3.9, "kinetic_energy_and_motion": "O 81%; bends SiO₄ groups"}, {"frequency_cm-1": 528, "symmetry": "B2u", "allowed_in": "infrared", "gruneisen_parameter": 0.68, "slope_cm-1_per_GPa": 2.4, "kinetic_energy_and_motion": "O 62%, Si 16%; bends SiO₄ groups"}, {"frequency_cm-1": 535, "symmetry": "Au", "allowed_in": "neither Raman nor infrared", "gruneisen_parameter": 1.07, "slope_cm-1_per_GPa": 3.8, "kinetic_energy_and_motion": "O 79%; bends SiO₄ groups"}, {"frequency_cm-1": 543, "symmetry": "B2u", "allowed_in": "infrared", "gruneisen_parameter": 0.94, "slope_cm-1_per_GPa": 3.3, "kinetic_energy_and_motion": "O 39%, Mg 23%, Si 21%"}, {"frequency_cm-1": 552, "symmetry": "B1g", "allowed_in": "Raman", "gruneisen_parameter": 1.36, "slope_cm-1_per_GPa": 4.9, "kinetic_energy_and_motion": "O 43%, F 38%, Mg 18%; stretches Mg–F"}, {"frequency_cm-1": 553, "symmetry": "B3g", "allowed_in": "Raman", "gruneisen_parameter": 1.38, "slope_cm-1_per_GPa": 5.0, "kinetic_energy_and_motion": "O 90%; bends SiO₆ groups"}, {"frequency_cm-1": 556, "symmetry": "Ag", "allowed_in": "Raman", "gruneisen_parameter": 0.79, "slope_cm-1_per_GPa": 2.9, "kinetic_energy_and_motion": "O 72%, Si 19%; bends SiO₄ groups"}, {"frequency_cm-1": 558, "symmetry": "B1g", "allowed_in": "Raman", "gruneisen_parameter": 0.78, "slope_cm-1_per_GPa": 2.9, "kinetic_energy_and_motion": "O 68%, Si 20%; bends SiO₄ groups"}, {"frequency_cm-1": 559, "symmetry": "B1u", "allowed_in": "infrared", "gruneisen_parameter": 0.58, "slope_cm-1_per_GPa": 2.1, "kinetic_energy_and_motion": "O 72%, Si 22%; bends SiO₄ groups"}, {"frequency_cm-1": 559, "symmetry": "B2g", "allowed_in": "Raman", "gruneisen_parameter": 1.34, "slope_cm-1_per_GPa": 4.9, "kinetic_energy_and_motion": "O 88%; bends SiO₆ groups"}, {"frequency_cm-1": 560, "symmetry": "B3u", "allowed_in": "infrared", "gruneisen_parameter": 0.83, "slope_cm-1_per_GPa": 3.0, "kinetic_energy_and_motion": "O 61%, Si 19%, Mg 18%; bends SiO₄ groups"}, {"frequency_cm-1": 577, "symmetry": "Au", "allowed_in": "neither Raman nor infrared", "gruneisen_parameter": 0.78, "slope_cm-1_per_GPa": 3.0, "kinetic_energy_and_motion": "O 68%, Si 17%; bends SiO₄ groups"}, {"frequency_cm-1": 578, "symmetry": "B2g", "allowed_in": "Raman", "gruneisen_parameter": 0.72, "slope_cm-1_per_GPa": 2.7, "kinetic_energy_and_motion": "O 75%; bends SiO₄ groups"}, {"frequency_cm-1": 580, "symmetry": "Ag", "allowed_in": "Raman", "gruneisen_parameter": 0.9, "slope_cm-1_per_GPa": 3.4, "kinetic_energy_and_motion": "O 83%; bends SiO₆ groups"}, {"frequency_cm-1": 580, "symmetry": "B1g", "allowed_in": "Raman", "gruneisen_parameter": 0.65, "slope_cm-1_per_GPa": 2.5, "kinetic_energy_and_motion": "O 66%, Si 15%; bends SiO₄ groups"}, {"frequency_cm-1": 581, "symmetry": "B2u", "allowed_in": "infrared", "gruneisen_parameter": 1.05, "slope_cm-1_per_GPa": 4.0, "kinetic_energy_and_motion": "O 55%, Mg 23%; stretches Mg–O"}, {"frequency_cm-1": 586, "symmetry": "B3u", "allowed_in": "infrared", "gruneisen_parameter": 0.81, "slope_cm-1_per_GPa": 3.1, "kinetic_energy_and_motion": "O 59%, Mg 23%, Si 18%; stretches Mg–O"}, {"frequency_cm-1": 610, "symmetry": "B1u", "allowed_in": "infrared", "gruneisen_parameter": 0.67, "slope_cm-1_per_GPa": 2.7, "kinetic_energy_and_motion": "O 92%; bends SiO₆ groups"}, {"frequency_cm-1": 611, "symmetry": "Au", "allowed_in": "neither Raman nor infrared", "gruneisen_parameter": 0.64, "slope_cm-1_per_GPa": 2.5, "kinetic_energy_and_motion": "O 88%; bends SiO₆ groups"}, {"frequency_cm-1": 611, "symmetry": "B3u", "allowed_in": "infrared", "gruneisen_parameter": 0.76, "slope_cm-1_per_GPa": 3.0, "kinetic_energy_and_motion": "O 95%; bends SiO₆ groups"}, {"frequency_cm-1": 612, "symmetry": "Ag", "allowed_in": "Raman", "gruneisen_parameter": 0.94, "slope_cm-1_per_GPa": 3.8, "kinetic_energy_and_motion": "O 89%; bends SiO₆ groups"}, {"frequency_cm-1": 613, "symmetry": "B1g", "allowed_in": "Raman", "gruneisen_parameter": 1.12, "slope_cm-1_per_GPa": 4.5, "kinetic_energy_and_motion": "O 81%; bends SiO₆ groups"}, {"frequency_cm-1": 617, "symmetry": "B2u", "allowed_in": "infrared", "gruneisen_parameter": 0.77, "slope_cm-1_per_GPa": 3.1, "kinetic_energy_and_motion": "O 92%; bends SiO₆ groups"}, {"frequency_cm-1": 621, "symmetry": "Ag", "allowed_in": "Raman", "gruneisen_parameter": 0.94, "slope_cm-1_per_GPa": 3.8, "kinetic_energy_and_motion": "O 88%; stretches Mg–O"}, {"frequency_cm-1": 621, "symmetry": "B3g", "allowed_in": "Raman", "gruneisen_parameter": 0.83, "slope_cm-1_per_GPa": 3.4, "kinetic_energy_and_motion": "O 75%, Mg 18%; stretches Mg–O"}, {"frequency_cm-1": 636, "symmetry": "B2u", "allowed_in": "infrared", "gruneisen_parameter": 0.92, "slope_cm-1_per_GPa": 3.8, "kinetic_energy_and_motion": "O 74%, Si 19%; bends SiO₆ groups"}, {"frequency_cm-1": 645, "symmetry": "B3u", "allowed_in": "infrared", "gruneisen_parameter": 0.9, "slope_cm-1_per_GPa": 3.8, "kinetic_energy_and_motion": "O 72%, Si 19%; bends SiO₆ groups"}, {"frequency_cm-1": 646, "symmetry": "B1g", "allowed_in": "Raman", "gruneisen_parameter": 0.9, "slope_cm-1_per_GPa": 3.8, "kinetic_energy_and_motion": "O 84%; bends SiO₆ groups"}, {"frequency_cm-1": 689, "symmetry": "B1u", "allowed_in": "infrared", "gruneisen_parameter": 0.75, "slope_cm-1_per_GPa": 3.4, "kinetic_energy_and_motion": "Si 52%, O 42%; stretches Si–O antisymmetrically"}, {"frequency_cm-1": 692, "symmetry": "B1g", "allowed_in": "Raman", "gruneisen_parameter": 0.65, "slope_cm-1_per_GPa": 3.0, "kinetic_energy_and_motion": "O 91%; stretches Si–O symmetrically"}, {"frequency_cm-1": 692, "symmetry": "Ag", "allowed_in": "Raman", "gruneisen_parameter": 0.65, "slope_cm-1_per_GPa": 2.9, "kinetic_energy_and_motion": "O 93%; stretches Si–O symmetrically"}, {"frequency_cm-1": 695, "symmetry": "Au", "allowed_in": "neither Raman nor infrared", "gruneisen_parameter": 0.79, "slope_cm-1_per_GPa": 3.6, "kinetic_energy_and_motion": "O 47%, Si 47%; stretches Si–O antisymmetrically"}, {"frequency_cm-1": 703, "symmetry": "B2u", "allowed_in": "infrared", "gruneisen_parameter": 0.72, "slope_cm-1_per_GPa": 3.3, "kinetic_energy_and_motion": "Si 53%, O 34%; stretches Si–O antisymmetrically"}, {"frequency_cm-1": 747, "symmetry": "B3u", "allowed_in": "infrared", "gruneisen_parameter": 0.78, "slope_cm-1_per_GPa": 3.8, "kinetic_energy_and_motion": "O 48%, Si 42%; stretches Si–O antisymmetrically"}, {"frequency_cm-1": 832, "symmetry": "B3u", "allowed_in": "infrared", "gruneisen_parameter": 0.96, "slope_cm-1_per_GPa": 5.2, "kinetic_energy_and_motion": "O 95%; stretches Si–O"}, {"frequency_cm-1": 836, "symmetry": "B2u", "allowed_in": "infrared", "gruneisen_parameter": 0.96, "slope_cm-1_per_GPa": 5.2, "kinetic_energy_and_motion": "O 91%; stretches Si–O"}, {"frequency_cm-1": 843, "symmetry": "Ag", "allowed_in": "Raman", "gruneisen_parameter": 0.93, "slope_cm-1_per_GPa": 5.1, "kinetic_energy_and_motion": "O 82%; stretches Si–O"}, {"frequency_cm-1": 845, "symmetry": "B1g", "allowed_in": "Raman", "gruneisen_parameter": 0.93, "slope_cm-1_per_GPa": 5.2, "kinetic_energy_and_motion": "O 92%; stretches Si–O"}, {"frequency_cm-1": 852, "symmetry": "B2g", "allowed_in": "Raman", "gruneisen_parameter": 0.97, "slope_cm-1_per_GPa": 5.4, "kinetic_energy_and_motion": "O 59%, Si 40%; stretches Si–O antisymmetrically"}, {"frequency_cm-1": 855, "symmetry": "Ag", "allowed_in": "Raman", "gruneisen_parameter": 1.02, "slope_cm-1_per_GPa": 5.7, "kinetic_energy_and_motion": "O 72%, Si 27%; stretches Si–O"}, {"frequency_cm-1": 859, "symmetry": "B3g", "allowed_in": "Raman", "gruneisen_parameter": 0.96, "slope_cm-1_per_GPa": 5.4, "kinetic_energy_and_motion": "O 58%, Si 41%; stretches Si–O antisymmetrically"}, {"frequency_cm-1": 863, "symmetry": "B3u", "allowed_in": "infrared", "gruneisen_parameter": 0.96, "slope_cm-1_per_GPa": 5.4, "kinetic_energy_and_motion": "O 56%, Si 41%; stretches Si–O antisymmetrically"}, {"frequency_cm-1": 867, "symmetry": "B2u", "allowed_in": "infrared", "gruneisen_parameter": 1.0, "slope_cm-1_per_GPa": 5.7, "kinetic_energy_and_motion": "O 61%, Si 35%; stretches Si–O antisymmetrically"}, {"frequency_cm-1": 891, "symmetry": "B1u", "allowed_in": "infrared", "gruneisen_parameter": 0.89, "slope_cm-1_per_GPa": 5.2, "kinetic_energy_and_motion": "O 57%, Si 42%; stretches Si–O antisymmetrically"}, {"frequency_cm-1": 902, "symmetry": "B1g", "allowed_in": "Raman", "gruneisen_parameter": 0.96, "slope_cm-1_per_GPa": 5.7, "kinetic_energy_and_motion": "O 63%, Si 33%; stretches Si–O antisymmetrically"}, {"frequency_cm-1": 903, "symmetry": "Au", "allowed_in": "neither Raman nor infrared", "gruneisen_parameter": 0.86, "slope_cm-1_per_GPa": 5.1, "kinetic_energy_and_motion": "O 55%, Si 43%; stretches Si–O antisymmetrically"}, {"frequency_cm-1": 942, "symmetry": "B2u", "allowed_in": "infrared", "gruneisen_parameter": 0.81, "slope_cm-1_per_GPa": 5.0, "kinetic_energy_and_motion": "O 60%, Si 40%; stretches Si–O antisymmetrically"}, {"frequency_cm-1": 954, "symmetry": "B3u", "allowed_in": "infrared", "gruneisen_parameter": 0.81, "slope_cm-1_per_GPa": 5.0, "kinetic_energy_and_motion": "O 60%, Si 39%; stretches Si–O antisymmetrically"}, {"frequency_cm-1": 965, "symmetry": "Ag", "allowed_in": "Raman", "gruneisen_parameter": 0.81, "slope_cm-1_per_GPa": 5.1, "kinetic_energy_and_motion": "O 61%, Si 38%; stretches Si–O antisymmetrically"}, {"frequency_cm-1": 979, "symmetry": "B1g", "allowed_in": "Raman", "gruneisen_parameter": 0.82, "slope_cm-1_per_GPa": 5.2, "kinetic_energy_and_motion": "O 59%, Si 39%; stretches Si–O antisymmetrically"}], "bulk_modulus_GPa": 153, "percent_change_of_axes_for_1_percent_of_volume": {"a": 0.35, "b": 0.33, "c": 0.32}}, "structure": {"cell": {"a": 5.031, "b": 13.944, "c": 8.629}, "sites": [["Mg", "4e", 0, 0, 0.3464], ["Mg", "4f", 0, 0.5, 0.3166], ["Mg", "4g", 0.3356, 0.1707, 0], ["Mg", "8h", 0.1519, 0.8244, 0.1797], ["Si", "2a", 0, 0, 0], ["Si", "4g", 0.0087, 0.3757, 0], ["O", "4g", 0.0074, 0.2563, 0], ["O", "4g", 0.2873, 0.5796, 0], ["O", "4g", 0.3076, 0.9192, 0], ["O", "8h", 0.1461, 0.0732, 0.1458], ["O", "8h", 0.1711, 0.4097, 0.1585], ["F", "8h", 0.0073, 0.2575, 0.3352]], "relaxed_in": "r²SCAN", "starting_structure": "a measured one from the Crystallography Open Database"}, "ground_state": {"method": "r²SCAN", "program": "dft", "energy_above_hull_meV_per_atom": 36, "magnetic_order": "none"}, "notes_on_the_results": {"notes": ["A separate calculation of its harmonic spectrum, by frozen waves, found no imaginary mode at its own wavevectors."]}, "run_times": {"this_property": ["r²SCAN relaxation in a fixed cell, 6 runs (62 atoms, 60 k-points): from 24 s (2 steps) to 47 s (5 steps) on 16 vCPUs (AMD EPYC), summing to 3.4 min.", "r²SCAN DFPT Γ-point phonons with their ground state, 3 runs (62 atoms, 16 k-points): 3.1 to 4.6 min each on 16 vCPUs (Intel Xeon), summing to 11 min.", "Together these used 3.9 vCPU-hours."]}}